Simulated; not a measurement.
{"material": "amorphous As₄₂Sb₆Se₅₂", "nominal_atomic_percent": {"As": 42.0, "Sb": 6.0, "Se": 52.0}, "how_its_cells_were_made": "A learned potential (a NEP) cooled 6 melts of about 100 atoms (starting temperature 1200 K) at 0.7 K/ps, under 0.3 GPa, and another, PET-MAD, annealed them. VASP, in r²SCAN+rVV10 without spin, then relaxed each glass's atoms and volume at 0 K. The melts were cooled under a load, which was chosen to bring six trial glasses near their measured densities. So fast a quench leaves more disorder than a real glass has, and the composition may really crystallise or unmix.", "cell": "Number 6 of 6. One cell's values scatter about the glass's.", "atoms_in_the_cell": {"As": 42, "Sb": 6, "Se": 52}, "structure": {"method": "A learned potential's quench, last relaxed in r²SCAN+rVV10 by our DFT code.", "cubic_cell_side_angstrom": 14.225, "positions_angstrom": {"As": [[3.96, 1.97, 13.04], [4.04, 6.41, 8.23], [11.85, 13.19, 3.66], [8.25, 8.66, 2.27], [4.16, 12.21, 10.66], [1.59, 2.38, 7.8], [13.83, 11.77, 3.92], [7.07, 8.17, 6.32], [1.91, 4.71, 10.4], [9.64, 0.74, 1.2], [2.21, 7.65, 7.12], [0.79, 8.61, 2.73], [2.57, 6.71, 4.86], [13.18, 7.07, 10.89], [8.29, 11.19, 10.62], [13.26, 7.46, 4.1], [1.11, 0.26, 10.92], [8.47, 10.34, 8.28], [8.77, 4.04, 4.68], [7.55, 7.66, 13.38], [8.13, 9.93, 0.12], [1.66, 8.01, 13.39], [10.54, 9.34, 2.95], [11.38, 4.97, 7.02], [1.17, 10.37, 9.44], [1.62, 14.17, 5.36], [5.04, 13.13, 4.51], [11.48, 9.89, 6.39], [6.48, 4.02, 10.98], [3.66, 9.67, 6.73], [3.27, 4.33, 5.23], [10.6, 12.11, 13.12], [9.74, 5.91, 10.37], [5.73, 4.9, 0.02], [10.47, 8.89, 8.5], [4.83, 3.07, 7.88], [10.51, 12.23, 10.62], [7.14, 12.61, 2.13], [12.79, 0.09, 0.27], [11.79, 10.16, 10.18], [3.83, 1.03, 4.89], [3.29, 4.5, 2.73]], "Sb": [[4.75, 10.39, 13.65], [0.31, 3.3, 1.2], [8.24, 0.01, 7.84], [5.2, 9.53, 3.47], [11.1, 4.12, 1.55], [11.6, 2.13, 6.92]], "Se": [[10.91, 1.23, 13.43], [0.42, 6.99, 0.99], [2.95, 6.89, 10.35], [6.99, 2.88, 8.9], [4.63, 0.72, 7.16], [2.95, 10.38, 4.55], [13.31, 11.31, 8.69], [13.64, 8.78, 6.09], [12.22, 13.48, 5.96], [8.99, 5.1, 6.83], [5.6, 4.08, 2.28], [8.74, 4.2, 11.8], [13.0, 12.37, 13.03], [1.73, 11.98, 11.24], [4.6, 12.9, 12.94], [7.23, 14.13, 4.04], [7.62, 14.04, 0.24], [2.47, 11.52, 7.79], [5.51, 7.23, 4.68], [2.26, 10.13, 0.19], [13.57, 10.4, 1.95], [8.78, 2.95, 1.52], [10.09, 8.38, 5.16], [4.67, 12.72, 2.12], [6.68, 10.42, 5.44], [10.42, 9.73, 13.59], [5.37, 7.32, 0.24], [0.23, 0.56, 8.73], [14.0, 8.99, 12.21], [9.92, 11.62, 3.42], [0.35, 1.41, 13.61], [0.37, 5.55, 4.64], [6.29, 2.1, 12.45], [0.66, 4.58, 8.27], [3.55, 4.38, 13.27], [0.55, 2.14, 5.65], [11.17, 6.65, 12.19], [10.54, 5.42, 3.72], [9.73, 12.16, 7.35], [4.66, 9.87, 11.09], [5.88, 7.96, 8.49], [0.18, 5.26, 11.96], [5.6, 4.21, 5.88], [3.31, 1.32, 10.72], [10.13, 1.38, 8.97], [2.42, 2.29, 2.27], [8.87, 6.7, 0.94], [11.57, 4.7, 9.44], [9.87, 1.91, 5.01], [1.04, 13.64, 3.12], [7.2, 13.26, 10.11], [12.66, 2.35, 2.73]]}}, "density": {"method": "The volume that VASP's r²SCAN+rVV10 gave after the learned potential's quench.", "known_error": "It was about 4% under the measured density in 32 chalcogenide glasses and films.", "g_per_cm3": 4.61}, "thermal_conductivity": {"method": "Calculated by the harmonic theory of Allen and Feldman, in r²SCAN+rVV10 without spin, by our plane-wave PAW DFT code. That relaxed the cell's atoms again at its volume, to 0.003 eV/Å, and found its force constants by perturbation theory, at 300 eV and Γ. They were interpolated to 4×4×4 wavevectors, with the long-ranged forces of the Born charges. A mode's diffusivity sums its couplings to the others by the heat flux, and we gave that sum's delta function a Gaussian's standard deviation of 0.38 meV, which is four spacings of the lower half of the modes. The modes have Bose–Einstein statistics, and the structure is frozen at every temperature. Anharmonicity, the long free paths of sound waves, any electrons' heat and a film's interfaces are left out.", "known_error": "It usually reads low, and it failed its check on changes. For about 35 chalcogenide glasses and films at room temperature, it gave a median of about 0.75 of the measured value, and 0.6 to 1.15 for eight in ten. Most bulk selenides read about 0.7, as did Ge₂Sb₂Te₅, the best-measured film, while one laboratory's films and two Te-rich glasses mostly read high. It followed the changes among bulk Ge–Ga–Se glasses, but among like tellurides it did worse than assuming none. Other temperatures are unchecked, and many such glasses soften or crystallise below 600 K.", "at_300_k_w_per_m_k": 0.166, "along_x_y_and_z_at_300_k_w_per_m_k": [0.17, 0.165, 0.162], "by_temperature_w_per_m_k": {"100 K": 0.147, "150 K": 0.158, "200 K": 0.162, "250 K": 0.164, "300 K": 0.166, "400 K": 0.167, "500 K": 0.168, "600 K": 0.168}}, "dielectric_response": {"method": "Perturbation theory in r²SCAN+rVV10 by our DFT code, on one shifted k-point, with the ions' part from the harmonic modes at Γ. One soft mode can dominate that part in a cell.", "known_error": "These weren't checked against measurements, and defect levels in a quenched cell's gap can inflate them. In 99 chalcogenide cells the electronic constant was a median 6% above that of a method in VASP, and the static one 9%. In this cell, the program warned that the k-points may be too few for this response.", "electronic_dielectric_constant": 9.63, "static_dielectric_constant": 13.6, "mean_born_charges_e": {"As": 1.33, "Sb": 2.47, "Se": -1.36}}, "run_times": ["r²SCAN+rVV10 relaxation, perturbation theory with a field and Allen–Feldman sums in our DFT code (100 atoms): 991 s on 16 vCPUs (AMD EPYC)."]}